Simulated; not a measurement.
{"formula": "K2ZnPt2O6", "space_group": "C2/m", "property": "orbital make-up of the electronic states", "method": {"name": "r²SCAN, with Löwdin's projections of the states", "program": "our DFT code", "known_error": "In our tests on 61 crystals, our DFT code and VASP agreed within 0.05 eV on a centre and 1 point on a share nine times in ten, but another choice of orbitals often changes a share by 10 to 60% of itself, and typically moves a centre by 0.1 eV, or by 0.3 for an early metal's d and 0.7 for a metal's p."}, "notes": ["Our DFT code projects the states on free atoms' orbitals, made orthogonal by Löwdin's method, and our own script averages over energy, so counts and shares are approximate.", "A shell's centre is the mean energy of the middle 80% of its filled states, over all its element's atoms, and its marks are the means around their 10% and 90% points. Its count includes its share of the bonds, so a formally empty shell has one too.", "What a shell has below the lowest energy that is counted, as in the 2s bands of N, O and F, is left out, so its count can be short.", "In our tests against measurement (in arXiv:1505.05245 and arXiv:2007.11150), r²SCAN put the d states of Zn and Cd 1.6 to 3.2 eV too high.", "Energies are from the valence-band top, and states are counted down to −12 eV, or −17 for K 3p and Zn 3d. A shell may have gaps between its marks, so its centre is a mean and needn't be a level. Weight in a distant band can pull a mark far out, and the centre too.", "The shares of the highest filled and the lowest empty state are means over any states that are degenerate with them. Those within 0.3 eV can differ, since a flatter band nearby can outweigh that state.", "The rest of the states lies in shells that aren't named, such as most elements' outer s, or in no orbital, as between the atoms. Most metals' empty p shells aren't projected on, so their neighbours' counts and shares take in part of that weight.", "These states are calculated without spin–orbit coupling, which would split Pt 5d.", "The remaining notes are on the crystal's structure and ground state.", "The gap of an oxide of Zn, Cd, In or tetravalent Sn in r²SCAN is often half the real one.", "With spin–orbit coupling a gap in r²SCAN is usually too narrow, so it needn't be nearer the real one than the gap without."], "values": {"filled_shells": {"K 3p": {"electrons_per_atom": 5.9, "centre_eV": -12.87, "lower_mark_eV": -13.4, "upper_mark_eV": -12.5}, "Zn 3d": {"electrons_per_atom": 9.9, "centre_eV": -4.38, "lower_mark_eV": -5.6, "upper_mark_eV": -2.4}, "Pt 5d": {"electrons_per_atom": 7.7, "centre_eV": -3.3, "lower_mark_eV": -6.3, "upper_mark_eV": -0.3}, "O 2p": {"electrons_per_atom": 5.0, "centre_eV": -3.23, "lower_mark_eV": -6.1, "upper_mark_eV": -0.4}}, "shares_within_0.3_eV_of_the_valence_band_top_percent": {"O 2p": 57, "Pt 5d": 36, "Zn 3d": 4, "the rest": 3}, "shares_within_0.3_eV_of_the_conduction_band_bottom_percent": {"Pt 5d": 50, "O 2p": 36, "the rest": 14}, "shares_of_the_highest_filled_state_percent": {"O 2p": 58, "Pt 5d": 40, "the rest": 2}, "shares_of_the_lowest_empty_state_percent": {"Pt 5d": 51, "O 2p": 33, "the rest": 16}}, "structure": {"cell": {"a": 5.391, "b": 9.413, "c": 6.248, "beta": 106.1}, "sites": [["K", "4g", 0, 0.1636, 0], ["Zn", "2c", 0, 0, 0.5], ["Pt", "4h", 0, 0.334, 0.5], ["O", "4i", 0.2899, 0, 0.332], ["O", "8j", 0.2248, 0.1726, 0.6673]], "relaxed_in": "r²SCAN", "starting_structure": "a calculated one from the Alexandria database"}, "ground_state": {"method": "r²SCAN", "program": "our DFT code", "energy_above_hull_meV_per_atom": 0, "magnetic_order": "none"}, "notes_on_the_results": {"notes": ["The highest energy at which K 3p holds most of the states is −12.47 eV, and the next band begins 5.50 eV above that."]}, "run_times": {"this_property": ["Our DFT code, r²SCAN single point with density of states (11 atoms, 144 k-points, 1,296-point k-mesh for the density of states): 20 s on 16 vCPUs (Intel Xeon)."]}}